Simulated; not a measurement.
{"formula": "Bi2O2S", "space_group": "I4/mmm", "property": "quasiparticle band gap", "method": {"name": "G₀W₀ from r²SCAN, without phonons or spin–orbit coupling, but for the values that name the coupling", "program": "dft", "known_error": "In our tests on nine simple compounds of Tl, Pb or Bi, G₀W₀ from r²SCAN was 0.3 eV too wide on average with spin–orbit coupling."}, "notes": ["For the gap with spin–orbit coupling, each band edge is moved as the coupling moves it in r²SCAN.", "The DFT code gives the quasiparticle levels, and our own scripts extrapolate them in plane waves and k-points and interpolate them onto a denser mesh of k-points.", "Coordinates of k are in the reciprocal axes of the conventional cell."], "structure": {"cell": {"a": 3.839, "c": 12.029}, "sites": [["Bi", "4e", 0, 0, 0.356], ["O", "4d", 0, 0.5, 0.25], ["S", "2a", 0, 0, 0]], "relaxed_in": "r²SCAN", "starting_structure": "a calculated one from the Alexandria database"}, "values": {"band_gap_eV": 1.58, "gap_type": "indirect", "valence_top_at": "near k = (0.34, 0.13, 0)", "conduction_bottom_at": "Γ", "least_direct_gap_eV": 2.39, "least_direct_gap_at": "Γ", "numerical_error_eV": 0.06, "quasiparticle_weight_at_valence_top": 0.75, "quasiparticle_weight_at_conduction_bottom": 0.81, "gap_between_the_same_states_in_r²SCAN_eV": 1.22, "gap_between_the_same_states_with_bare_exchange_eV": 6.8, "band_gap_with_spin_orbit_eV": 1.33, "valence_top_with_spin_orbit_at": "zone-boundary point k = (0.5, 0, 0.5)", "least_direct_gap_with_spin_orbit_eV": 2.03}, "ground_state": {"method": "r²SCAN", "program": "dft", "energy_above_hull_meV_per_atom": 0, "band_gap_eV": 1.21, "band_gap_with_spin_orbit_eV": 0.94, "magnetic_order": "none"}, "notes_on_the_results": {"notes": ["On 144 k-points, with the screening and the empty bands cut off at 100 eV, G₀W₀'s gap is an unconverged 1.44 eV. Extrapolating the mesh, from 72 and 144 points, changes that by −0.01 eV. Extrapolating the basis, by runs with harder PAW files and cutoffs of up to 400 eV on a coarser mesh, and by a remainder that is fitted to higher cutoffs in small cells, changes it by +0.15 eV. An edge lies between the mesh's points, where the correction is interpolated. The numerical error is about ±0.06 eV, mostly from the basis."]}, "run_times": {"this_property": ["G₀W₀@r²SCAN quasiparticle energies with their ground state, 6 runs (5 atoms): from 7 s (2×2×2 k-mesh, 225 bands, 100 eV screening cutoff) to 48 s (2×2×2 k-mesh, 1,642 bands, 400 eV screening cutoff) on 4 vCPUs (AMD EPYC), summing to 2.0 min.", "r²SCAN single point with band energies, 2 runs (5 atoms, 100 k-points): 5 s (bands at 2 k-points) and 6 s (bands at 19 k-points) on 4 vCPUs (AMD EPYC).", "r²SCAN+SOC single point with band energies (5 atoms, 100 k-points, with a search for the band edges over many further k-points): 6 s on 16 vCPUs (AMD EPYC).", "Together these used 11 vCPU-minutes."]}}